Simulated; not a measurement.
{"formula": "Sr3CaS4", "space_group": "Cmmm", "property": "lattice thermal conductivity", "of": {"temperature_K": 600}, "method": {"name": "the phonons' Boltzmann equation with three-phonon, four-phonon and isotope scattering, and wave-like tunnelling between branches, on forces from r²SCAN+rVV10", "program": "The DFT code, phono3py 4.13 and FourPhonon 1.3, with our own scripts for the force constants", "known_error": "In our test of r²SCAN near 300 K on 44 crystals that are bonded in three dimensions, it lay typically 13% above single crystals' measured values and 50% above polycrystals', and one in ten was off by a factor of 2."}, "notes": ["Sr and Ca are ordered here on sites with like surroundings, over which a real sample may mix them at random. The conductivity is the ordered model's. Scattering by disorder is left out, so the disordered alloy's may be several times lower, above all where it mixes unlike masses.", "The conductivity is a mean over directions, for the perfect lattice as it is at 0 K, whether or not that survives to this temperature.", "The force constants were fitted to the forces in 140 randomly displaced supercells, with Born charges found by perturbation theory with r²SCAN.", "The strongest bonds set the cubic forces' share, which says little of a loosely held atom.", "The carriers' medians are weighted by the heat that each mode carries, and that of the free path needn't be the product of the other two. These medians follow whichever modes still carry the heat, so more scattering can raise them.", "Branches are counted from the lowest at each wavevector.", "The phonons' mesh has 1,530 wavevectors, and a listed mode's share of the heat is that of all its equivalent wavevectors together. The modes nearest Γ also stand for the longer waves that the mesh misses, so their shares, and those of the lowest frequencies, depend on the mesh.", "Tunnelling between branches is in the conductivity, and is left out of the shares of the heat and of the medians.", "An element's sites are numbered in the order in which the structure lists them.", "Wavevectors q are in the reciprocal axes of the conventional cell. After ≡ comes the shortest equivalent one.", "The remaining notes are on the crystal's structure and ground state.", "The gap in r²SCAN+rVV10 is typically 20 to 30% too narrow, by our tests."], "structure": {"cell": {"a": 8.396, "b": 11.869, "c": 4.196}, "sites": [["Sr", "2a", 0, 0, 0], ["Sr", "4f", 0.25, 0.25, 0.5], ["Ca", "2b", 0.5, 0, 0], ["S", "4h", 0.2587, 0, 0.5], ["S", "4i", 0, 0.2545, 0]], "relaxed_in": "r²SCAN+rVV10", "starting_structure": "a calculated one from the Materials Project"}, "values": {"conductivity_W_per_m_K": 4.2, "conductivity_by_axis_W_per_m_K": {"a": 4.0, "b": 3.7, "c": 4.8}, "isotopically_pure_conductivity_W_per_m_K": 4.2, "conductivity_in_100_nm_grains_W_per_m_K": 2.7, "conductivity_by_axis_within_one_100_nm_grain_W_per_m_K": {"a": 2.6, "b": 2.4, "c": 3.1}, "frequency_below_which_heat_is_carried_in_100_nm_grains_cm-1": {"50%": 78, "90%": 155}, "percent_of_heat_by_the_lowest_three_branches_in_100_nm_grains": 67, "lattice_thermal_diffusivity_mm2_per_s": 2.7, "isochoric_heat_capacity_MJ_per_m3_K": 1.56, "heat_carriers": {"median_free_path_nm": 29, "median_speed_km_per_s": 2.7, "median_lifetime_ps": 9.8, "percent_of_heat_capacity_that_carries_half_the_heat": 0.97}, "frequency_below_which_heat_is_carried_cm-1": {"50%": 54, "90%": 137}, "percent_of_heat_by_frequency_cm-1": {"0 to 20": 18, "20 to 40": 22, "40 to 60": 14, "60 to 80": 15, "80 to 100": 12, "100 to 120": 6, "120 to 140": 4, "140 to 160": 4, "160 to 180": 2, "over 180": 3}, "percent_of_heat_by_branch": {"1": 44, "2": 20, "3": 15, "4": 3, "5": 3, "6": 1, "7 to 24": 14}, "modes_that_carry_the_most_heat": [{"branch": 1, "at": "q = (1/9, 1/5, 1/17)", "equivalent_wavevectors": 8, "frequency_cm-1": 25, "speed_km_per_s": 2.9, "lifetime_ps": 120, "percent_of_heat": 3.5}, {"branch": 1, "at": "q = (0, 0, 1/17)", "equivalent_wavevectors": 2, "frequency_cm-1": 14, "speed_km_per_s": 2.9, "lifetime_ps": 360, "percent_of_heat": 3.4}, {"branch": 1, "at": "q = (1/9, 0, 1/17)", "equivalent_wavevectors": 4, "frequency_cm-1": 18, "speed_km_per_s": 2.8, "lifetime_ps": 210, "percent_of_heat": 3.1}, {"branch": 1, "at": "q = (1/9, 0, 0)", "equivalent_wavevectors": 2, "frequency_cm-1": 13, "speed_km_per_s": 2.9, "lifetime_ps": 350, "percent_of_heat": 3.0}, {"branch": 2, "at": "q = (1/9, 0, 1/17)", "equivalent_wavevectors": 4, "frequency_cm-1": 18, "speed_km_per_s": 2.8, "lifetime_ps": 180, "percent_of_heat": 2.7}, {"branch": 1, "at": "q = (0, 1/5, 0)", "equivalent_wavevectors": 2, "frequency_cm-1": 16, "speed_km_per_s": 2.8, "lifetime_ps": 230, "percent_of_heat": 2.6}, {"branch": 2, "at": "q = (0, 1/5, 0)", "equivalent_wavevectors": 2, "frequency_cm-1": 16, "speed_km_per_s": 2.8, "lifetime_ps": 230, "percent_of_heat": 2.6}, {"branch": 1, "at": "q = (1/9, 2/5, 1/17)", "equivalent_wavevectors": 8, "frequency_cm-1": 37, "speed_km_per_s": 2.7, "lifetime_ps": 52, "percent_of_heat": 1.2}], "heat_capacity_weighted_anharmonic_linewidth_percent_of_frequency": 2.8, "that_linewidth_without_four_phonon_scattering_percent": 1.4, "cubic_forces_at_classical_thermal_displacements_percent_of_harmonic": 24, "four_phonon_percent_of_heat_carrying_phonons_scattering": 13, "tunnelling_percent_of_conductivity": 5}, "ground_state": {"method": "r²SCAN+rVV10", "program": "dft", "energy_above_hull_meV_per_atom": 14, "magnetic_order": "none"}, "notes_on_the_results": {"notes": ["The conductivity would be 18% higher without four-phonon scattering, and unchanged in the relaxation-time approximation.", "Our own correction for the longest sound waves, which phono3py's mesh samples poorly, gives 10% of the conductivity.", "The grains' walls are taken to scatter every phonon. The conductivity in grains includes 0.19 W/(m K) of tunnelling, which was calculated again with the walls' scattering added to the modes' widths. The values by axis within one grain include tunnelling.", "Tunnelling isn't calculated again for the mean values without four-phonon scattering and with one isotope of each element, but is held at 0.19 W/(m K).", "By the fitted force constants, the lowest optical mode at Γ is 91 cm⁻¹, moving the atoms mostly along c, with 80% of its kinetic energy on Sr (46% on Sr1 and 34% on Sr2) and 18% on S (11% on S1); and the lowest mode of the waves that double the cell, at the zone-boundary point q = (1, 0, 0) ≡ (0, 1, 0), is 65 cm⁻¹, moving the atoms mostly along a, with 78% of its kinetic energy on Sr (78% on Sr2) and 22% on S (22% on S2). A mode can be low because its atoms are heavy, so these shares needn't show which atom is held most loosely.", "A separate calculation of its harmonic spectrum, by frozen waves, found no imaginary mode at its own wavevectors."]}, "run_times": {"this_property": ["Drawing of randomly displaced supercells: 2 s on 4 vCPUs (AMD EPYC).", "r²SCAN+rVV10 single point, 106 runs: from 6 s (24 atoms, 3×3×3 k-mesh) to 16 s (40 atoms, 12 k-points) on 16 vCPUs, summing to 16 min.", "r²SCAN+rVV10 single point, 38 runs: from 8 s (24 atoms, 2×2×2 k-mesh) to 19 s (40 atoms, 4 k-points) on 4 vCPUs (AMD EPYC), summing to 8.1 min.", "r²SCAN DFPT permittivity and Born charges with their ground state (8 atoms, 80 k-points, further k-points of its own for the field's response): 17 s on 4 vCPUs (AMD EPYC).", "phono3py and FourPhonon, phonon Boltzmann transport with three-phonon scattering and randomly sampled four-phonon processes, after a fit of force constants to given forces (8 atoms, 1,530 three-phonon q-points): 3.8 min on 16 vCPUs (AMD EPYC).", "Together these used 5.8 vCPU-hours."]}}